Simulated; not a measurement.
{"formula": "Sr5(PO4)3Cl", "space_group": "P6_3/m", "property": "dielectric response", "method": {"name": "r²SCAN perturbation theory, at 0 K", "program": "dft", "known_error": "In our tests against measurements, in r²SCAN, electronic permittivities of main-group and closed-shell compounds were typically 4% too high (65 crystals), and static ones under 20 were 4% off (85, mostly measured at room temperature)."}, "notes": ["The indices and the reflectance, at normal incidence, hold well below the gap and above the vibrations, and the polarisability is by Clausius and Mossotti's relation. A single permittivity is a mean over directions, and the single index and the reflectance follow from the mean electronic permittivity. The principal indices are listed lowest first, and the birefringence is their spread.", "Tensors have x along a and y in the plane of a and b, and a Born tensor is that of the atom at its site's listed position, with a row for each direction of the field. An element's sites are numbered in the structure's order.", "The listed frequencies are harmonic, at Γ and transverse, with each degenerate set given once. Stability away from Γ wasn't calculated.", "The remaining notes are on the crystal's structure and ground state.", "The gap in r²SCAN is typically 20 to 30% too narrow, by our tests."], "structure": {"cell": {"a": 9.898, "c": 7.191}, "sites": [["Sr", "4f", "1/3", "2/3", 0.0012], ["Sr", "6h", 0.008, 0.2572, 0.25], ["P", "6h", 0.4073, 0.3721, 0.25], ["O", "6h", 0.1435, 0.6622, 0.25], ["O", "6h", 0.533, 0.1209, 0.25], ["O", "12i", 0.0894, 0.3561, 0.5763], ["Cl", "2b", 0, 0, 0]], "relaxed_in": "r²SCAN", "starting_structure": "a measured one from the Crystallography Open Database"}, "values": {"static_permittivity": 9.47, "electronic_permittivity": 2.83, "ionic_permittivity": 6.64, "refractive_index": 1.68, "principal_refractive_indices": [1.682, 1.682, 1.685], "birefringence": 0.003, "reflectance_below_the_gap": 0.065, "electronic_polarisability_Å3_per_formula_unit": 27.6, "static_permittivity_tensor": [[10.4, 0, 0], [0, 10.4, 0], [0, 0, 7.7]], "electronic_permittivity_tensor": [[2.83, 0, 0], [0, 2.83, 0], [0, 0, 2.84]], "born_charges_e": [{"site": "Sr1", "mean": 2.49, "tensor": [[2.47, -0.05, 0], [0.05, 2.47, 0], [0, 0, 2.52]]}, {"site": "Sr2", "mean": 2.54, "tensor": [[2.55, -0.03, 0], [-0.06, 2.42, 0], [0, 0, 2.66]]}, {"site": "P", "mean": 3.31, "tensor": [[3.44, -0.11, 0], [-0.2, 3.29, 0], [0, 0, 3.19]]}, {"site": "O1", "mean": -1.8, "tensor": [[-2.53, -0.43, 0], [-0.44, -1.48, 0], [0, 0, -1.39]]}, {"site": "O2", "mean": -1.79, "tensor": [[-2.32, 0.34, 0], [0.35, -1.75, 0], [0, 0, -1.31]]}, {"site": "O3", "mean": -1.76, "tensor": [[-1.59, 0.14, 0.33], [0.18, -1.51, -0.32], [0.33, -0.29, -2.18]]}, {"site": "Cl", "mean": -1.2, "tensor": [[-1.1, 0.03, 0], [-0.03, -1.1, 0], [0, 0, -1.41]]}], "infrared_active_frequencies_cm-1": [78, 79, 120, 125, 143, 161, 176, 202, 212, 229, 251, 442, 452, 550, 555, 584, 944, 1015, 1022, 1062], "permittivity_that_each_adds": [0.65, 0.01, 0.02, 1.75, 0.53, 1.46, 0.2, 0.3, 0.78, 0.07, 0.24, 0.0, 0.01, 0.08, 0.05, 0.08, 0.01, 0.25, 0.13, 0.02], "other_optical_frequencies_cm-1": [70, 82, 86, 90, 97, 99, 101, 103, 106, 120, 121, 133, 135, 144, 145, 147, 161, 162, 177, 177, 179, 181, 186, 188, 210, 211, 211, 215, 218, 231, 232, 235, 236, 237, 239, 411, 414, 419, 428, 430, 454, 549, 560, 562, 569, 573, 585, 591, 594, 594, 943, 944, 945, 1013, 1022, 1025, 1031, 1034, 1037, 1048, 1053, 1102], "highest_polar_longitudinal_frequency_cm-1": 1102}, "measured": ["Measured: refractive index 1.65 (at 589 nm, along c).", "Measured: refractive index 1.65 (hexagonal, at 589 nm, in the basal plane).", "Measured: refractive index 1.655 (at 589 nm, in the basal plane)."], "ground_state": {"method": "r²SCAN", "program": "dft", "energy_above_hull_meV_per_atom": 0, "magnetic_order": "none"}, "notes_on_the_results": {"notes": ["Of the 6.64 that the ions add to the mean permittivity, 1.75 comes from the vibration at 125 cm⁻¹ (kinetic energy 68% Sr and 23% O), 1.46 from that at 161 cm⁻¹ (69% Sr and 20% O) and 0.78 from that at 212 cm⁻¹ (49% O, 36% Sr and 16% P). The lowest vibration that adds 0.1 or more is at 78 cm⁻¹ (58% Sr, 26% O and 11% Cl), and adds 0.65. The polar vibrations' mean frequency, weighted by what each adds and taken over inverse squares, is 139 cm⁻¹.", "The lowest optical vibration's kinetic energy is 55% Sr and 42% O, and the highest one's 55% O and 44% P.", "The structure's symmetry forbids piezoelectricity."]}, "run_times": {"this_property": ["r²SCAN DFPT Γ-point phonons, permittivity and Born charges with their ground state (42 atoms, 36 k-points, further k-points of its own for the field's response): 2.7 min on 16 vCPUs (Intel Xeon)."]}}